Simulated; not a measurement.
{"step": "HCOOH* → HCO* + OH*", "face": "Co(0001)", "about": "Part of a network of reactions for the thermal atomic layer deposition of Co on itself. The slab was cut from the crystal at rev-vdW-DF2's lattice (a = 2.478, c = 4.003 Å), and is 6.0 Å thick, with its lowest 50% of atoms held. It's a magnet in rev-vdW-DF2, with up to 1.7 μB on an atom, and the learned potentials that proposed its structures take no spin. In rev-vdW-DF2's tests of this slab with Cl, CO and an adatom, a finer k-mesh than the energies' moved an energy of adsorption by up to 0.02 eV (1.2%), a wider cell (where the site was the same) by 0.01 eV (0.7%), and more held layers by 0.02 eV (0.9%), where the percentages are of those energies' mean size. r²SCAN+rVV10 makes the clean slab a stronger magnet than rev-vdW-DF2 does (1.80 μB an atom against 1.67), and can stand apart on it: counted from CH₄ and H₂, it puts a C atom 0.67 eV higher, against at most 0.13 on the pure metals without spin.", "method": "Plane-wave PAW DFT in our DFT code. rev-vdW-DF2 made the structures and vibrations, from starts that learned potentials proposed, and r²SCAN+rVV10, optB88-vdW and RPBE are single points on those structures. optB88-vdW is close kin to rev-vdW-DF2, so their agreement shows little, and RPBE has no dispersion, so it binds large fragments too weakly. A star marks what is adsorbed. Each fragment is alone in its cell on a clean face, where a film that grows is crowded and rough. Energies are electronic, with no zero-point energy unless they say so. The slab is Co64, with its lowest 32 atoms held, in a cell of 0.85 nm² by 22.5 Å, with a dipole correction. Its k-mesh is 2×2 shifted for structures and 3×3 shifted for energies, which are extrapolated from a Gaussian smearing of 0.2 eV. Each energy had a search for lower electronic states. rev-vdW-DF2's also tested for a magnet, and the other methods have spin only where it found one. Wavenumbers are with the slab held still, so by the reduced mass the stretch of a bond to one of its atoms is too low, by up to about half where that atom is much the lighter. Reactants and products are each at their lowest found, and apart, from runs that aren't among those timed here. Free molecules and solids were relaxed in rev-vdW-DF2 too, in cells and meshes of their own, and each method has one cutoff for them and the slab. Atoms count as bonded within 1.22 times the sum of their covalent radii plus 0.1 Å, and hollows of different stacking aren't told apart.", "search": "The learned potential PET-MAD began 18 scans and 40 guesses with the bonds half made, and refined the lowest, which it also tried at 24 other places. Another learned potential climbed from 32 copies of the lowest tops. A second search began from a low pose of HCOOH* that DFT had relaxed, and DFT also tried pulling that apart. DFT tried 4 of the lowest paths, and a lower one may exist. Moves between sites and conformers are taken to be faster than the step. One calculator jumped between all these structures, which is the likely cause of any warning on its trajectory's energy.", "known_errors": ["Against 15 barriers of small molecules on Ru, Rh, Ir and NiAl, derived from measurements (three are those of functionals that match molecular beams, one of them RPBE), the mean absolute error was 0.41 eV (46% of the mean size) in rev-vdW-DF2, 0.50 (55%) in r²SCAN+rVV10, 0.35 (39%) in optB88-vdW and 0.16 (18%) in RPBE. On average rev-vdW-DF2 put the 7 from the gas 0.56 eV (77%) too low, the 5 splittings on the surface 0.29 eV (31%) too low and the 3 recombinations 0.28 eV (22%) too high. In rev-vdW-DF2, 29 differences between them of over 0.2 eV (0.87 on average) were 58% off, and 86% had the right sign. So rev-vdW-DF2 missed our pass mark (0.2 eV and 25%, with differences under 50% off and 85% right in sign). RPBE met it. Trends between faces are barely tested. No measured case had a halogen, a precursor or a large ligand, or was on Mo or a silicide.", "A random 162 steps were searched again on PET-MAD alone, about three times as hard and from another seed. In rev-vdW-DF2 its top was over 0.1 eV lower (about 14% of a typical barrier) in 24, and that much higher in 11. Only 10 of the lower ones were converged saddles that lead to the products, and those were at most 0.5 eV lower.", "As a test of the program alone, VASP made r²SCAN+rVV10 single points on the same structures for 1099 steps of smaller fragments without spin. Its barriers differed from our DFT code's by a mean 0.004 eV (0.6% of their mean size), and by at most 0.03."], "outcome": "The top is a saddle that was converged on DFT's forces, with a negative curvature along its mode. DFT relaxations from its two sides gave the structures before and after it. Those could stop at 0.05 eV/Å, so either may be a shelf and no true minimum.", "top_above_the_reactants_eV": {"rev-vdW-DF2": 0.64, "r²SCAN+rVV10": 0.74, "optB88-vdW": 0.64, "RPBE": 1.09, "range": "0.45 eV, 58% of their mean size (0.10 eV without RPBE)"}, "top_above_the_free_molecule_eV": {"rev-vdW-DF2": -0.01, "r²SCAN+rVV10": -0.05, "optB88-vdW": -0.05, "RPBE": 1.05, "range": "1.10 eV, 379% of their mean size (0.04 eV without RPBE)", "signs": "differ, but only by RPBE's"}, "reaction_energy_eV": {"rev-vdW-DF2": -0.39, "r²SCAN+rVV10": -0.6, "optB88-vdW": -0.36, "RPBE": 0.14, "range": "0.74 eV, 199% of their mean size (0.24 eV without RPBE)", "signs": "differ, but only by RPBE's"}, "rates": {"about": "By transition-state theory, at kT/h over the highest in free energy of the top and the two sides, with no tunnelling, diffusion or count of equivalent paths. Where two fragments meet, a constant is per site, and is to be multiplied by both coverages. The adsorbate's atoms vibrate harmonically on a rigid slab, with imaginary modes and those under 50 cm⁻¹ raised to that, which understates the entropy of what is loosely bound.", "°C": [200, 300, 400], "forward": {"rev-vdW-DF2_zero_point_change_to_the_top_eV": -0.07, "rev-vdW-DF2_prefactor_over_the_top_at_300_°C_per_s": "6.1e+11", "log10_rate_constant_per_s": {"rev-vdW-DF2": [5.7, 6.8, 7.6], "r²SCAN+rVV10": [4.6, 5.9, 6.8], "optB88-vdW": [5.7, 6.8, 7.6], "RPBE": [0.9, 2.8, 4.2], "range": [4.8, 4.0, 3.4], "range_without_RPBE": [1.1, 0.9, 0.8]}}, "backward": {"rev-vdW-DF2_zero_point_change_to_the_top_eV": 0.02, "rev-vdW-DF2_prefactor_over_the_top_at_300_°C_per_s": "7.5e+12", "log10_rate_constant_per_s": {"rev-vdW-DF2": [1.7, 3.6, 5.0], "r²SCAN+rVV10": [-1.6, 0.9, 2.7], "optB88-vdW": [2.0, 3.9, 5.3], "RPBE": [2.6, 4.4, 5.6], "range": [4.2, 3.5, 2.9], "range_without_RPBE": [3.6, 3.0, 2.6]}}, "from_the_gas": {"about": "Of an ideal gas that is trapped at every collision, and then either leaves or takes this step, on 15 sites a nm².", "collisions_per_site_and_s_at_10_Pa": [12000.0, 11000.0, 10000.0], "log10_chance_per_collision": {"rev-vdW-DF2": [-4.2, -4.1, -4.1], "r²SCAN+rVV10": [-3.7, -3.8, -3.8], "optB88-vdW": [-3.7, -3.8, -3.8], "RPBE": [-15.4, -13.4, -12.0], "range": [11.7, 9.6, 8.2], "range_without_RPBE": [0.5, 0.3, 0.3]}}}, "in_rev-vdW-DF2": {"apart": {"HCOOH*": "O to 1 Co", "HCO*": "C to 2 Co; O to 2 Co", "OH*": "O to 3 Co"}, "along_the_path": {"before": {"eV_against_the_top_on_the_structures_mesh": -0.36, "parting_C2–O4_Å": 1.46, "bonded": "O to 2 Co; C to 1 Co; O to 1 Co"}, "top": {"eV_against_the_top_on_the_structures_mesh": 0.0, "parting_C2–O4_Å": 1.71, "bonded": "O to 1 Co; C to 1 Co; O to 2 Co"}, "after": {"eV_against_the_top_on_the_structures_mesh": -0.9, "parting_C2–O4_Å": 3.82, "bonded": "O to 2 Co; C to 2 Co; O to 3 Co"}}, "at_the_top": {"bonds_to_the_slab_Å": {"O1–Co(s)": [1.97], "C2–Co(s)": [1.94], "O4–Co(s)": [2.07, 2.17]}, "own_bonds_Å": {"O1–C2": 1.29, "C2–H3": 1.1, "C2–O4": 1.71, "O4–H5": 0.98}, "bader_charge_e": -0.72, "bader_charges_e": {"O1": -1.08, "C2": 0.77, "H3": 0.07, "O4": -1.03, "H5": 0.55}, "work_function_eV": {"clean": 5.21, "with_it": 4.65}, "d_band_centre_of_the_bonded_atoms_when_clean_eV": -1.39, "moment_of_the_cell_μB": {"clean": 106.89, "with_it": 105.96}, "largest_move_of_a_slab_atom_Å": 0.13, "wavenumbers_cm-1": "266i 107 151 178 332 340 449 481 500 850 1010 1164 1241 2917 3511", "structure_Å": "O1 0.00 0.00 1.99; C2 0.51 1.18 1.84; H3 1.11 1.59 2.67; O4 -0.74 2.34 1.74; H5 -1.29 2.43 2.55; Co(s) -0.25 -0.60 0.13; Co(s) 1.06 1.50 0.01; Co(s) -1.56 1.57 0.01; Co(s) -0.27 3.68 0.09"}}, "notes": ["No barrier was sought between the gas and its adsorbed state."], "run_times": ["a search for a fragment's poses with the learned potential PET-MAD (69 atoms): 400 s on 16 vCPUs (AMD EPYC).", "a search for a step's saddles with the learned potential PET-MAD, 2 runs (69 atoms): 949 to 2,774 s each on 16 vCPUs (AMD EPYC, Intel Xeon).", "rev-vdW-DF2 search for a saddle and its ends in our DFT code, with the learned potential PET-MAD choosing the steps, 4 runs (69 atoms): 851 to 4,150 s each on 16 vCPUs (AMD EPYC).", "rev-vdW-DF2 relaxation of a slab in our DFT code (64 atoms): 82 s on 16 vCPUs (Intel Xeon).", "rev-vdW-DF2 single point on a slab in our DFT code, with a search for lower electronic states, 3 runs (64 to 69 atoms): 138 to 294 s each on 16 vCPUs (AMD EPYC, Intel Xeon).", "r²SCAN+rVV10 single point on a slab in our DFT code, with a search for lower electronic states, 2 runs (64 to 69 atoms): 241 to 604 s each on 16 vCPUs (AMD EPYC, Intel Xeon).", "optB88-vdW single point on a slab in our DFT code, with a search for lower electronic states, 2 runs (64 to 69 atoms): 178 to 277 s each on 16 vCPUs (AMD EPYC, Intel Xeon).", "RPBE single point on a slab in our DFT code, with a search for lower electronic states, 2 runs (64 to 69 atoms): 124 to 543 s each on 16 vCPUs (AMD EPYC, Intel Xeon).", "searches for saddles and their ends with a learned potential, and not DFT (69 atoms): 23 s on one shared H100.", "rev-vdW-DF2 force constants of an adsorbate by finite differences in our DFT code (69 atoms): 1,675 s on 16 vCPUs (Intel Xeon)."]}